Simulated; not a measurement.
{"material": "amorphous Sb₂₅Ag₇Ge₇Se₆₁", "nominal_atomic_percent": {"Ag": 7.0, "Ge": 7.0, "Sb": 25.0, "Se": 61.0}, "how_its_cells_were_made": "The learned potential PET-MAD-S 1.6 cooled 6 melts of about 100 atoms (starting temperature 1100 to 1200 K) at 8.5 to 9.5 K/ps, under 1 GPa and with its pressure corrected to DFT's, to 45% of their starting temperature, and then to 300 K in a few ps. VASP, in r²SCAN+rVV10 without spin, then relaxed each glass's atoms and volume at 0 K. The melts were cooled under a load, which was chosen to bring six trial glasses near their measured densities. So fast a quench leaves more disorder than a real glass has, and the composition may really crystallise or unmix.", "cell": "Number 5 of 6. One cell's values scatter about the glass's.", "atoms_in_the_cell": {"Ag": 7, "Ge": 7, "Sb": 25, "Se": 61}, "structure": {"method": "A learned potential's quench, last relaxed in r²SCAN+rVV10 by our DFT code.", "cubic_cell_side_angstrom": 14.225, "positions_angstrom": {"Ag": [[13.34, 3.1, 13.79], [7.53, 11.01, 11.61], [9.79, 9.75, 10.04], [8.38, 13.68, 10.79], [12.62, 12.24, 12.96], [1.25, 10.89, 5.04], [1.92, 4.82, 0.74]], "Ge": [[12.49, 12.15, 8.7], [7.4, 7.94, 8.34], [2.79, 7.76, 12.74], [11.4, 4.87, 10.72], [1.93, 2.42, 11.79], [7.48, 2.71, 12.64], [12.65, 13.13, 2.75]], "Sb": [[4.06, 7.93, 9.16], [11.34, 7.47, 13.58], [12.28, 1.07, 10.58], [10.76, 11.63, 5.59], [7.54, 6.17, 0.61], [7.47, 11.88, 7.1], [6.66, 2.21, 2.02], [2.63, 2.64, 6.52], [8.82, 11.01, 1.26], [3.75, 12.05, 7.83], [8.45, 8.24, 4.39], [8.45, 1.34, 7.56], [0.74, 5.18, 8.48], [9.61, 0.3, 14.13], [4.47, 4.71, 3.55], [13.28, 4.89, 3.24], [10.15, 1.82, 4.03], [0.07, 8.94, 1.31], [5.51, 2.11, 10.06], [1.55, 10.78, 10.59], [2.05, 14.12, 1.36], [4.44, 0.03, 4.8], [3.92, 13.21, 12.18], [3.69, 8.7, 4.04], [5.39, 9.12, 0.48]], "Se": [[11.19, 4.35, 12.96], [4.45, 13.53, 2.33], [12.1, 9.9, 0.15], [13.43, 6.45, 1.02], [13.08, 11.03, 6.7], [8.52, 3.61, 0.44], [4.71, 3.63, 1.14], [3.71, 6.62, 0.29], [7.81, 6.84, 12.29], [5.25, 11.34, 5.77], [10.17, 12.1, 8.98], [2.92, 2.11, 4.03], [6.83, 3.82, 4.12], [6.57, 11.44, 14.09], [5.6, 7.16, 3.14], [6.3, 2.92, 7.71], [0.35, 3.14, 1.91], [10.07, 3.01, 6.29], [4.2, 4.84, 6.82], [13.12, 6.94, 8.13], [4.39, 9.47, 12.28], [13.16, 10.94, 10.66], [12.53, 3.3, 9.3], [3.5, 10.17, 1.93], [3.66, 1.43, 13.13], [0.67, 12.3, 2.76], [2.87, 2.53, 9.62], [6.5, 13.43, 8.95], [8.85, 2.22, 10.81], [11.63, 11.01, 3.22], [0.28, 8.48, 4.9], [9.25, 5.11, 9.63], [1.06, 4.48, 12.4], [9.73, 7.22, 1.43], [10.28, 9.1, 6.04], [0.37, 3.83, 6.26], [13.41, 0.07, 8.46], [6.73, 10.05, 9.23], [7.5, 10.5, 3.5], [2.25, 13.27, 6.03], [2.16, 13.29, 10.2], [0.62, 8.66, 12.99], [8.86, 13.45, 2.14], [2.18, 12.2, 13.83], [1.89, 10.13, 8.04], [9.15, 8.78, 12.46], [9.68, 7.32, 8.63], [6.6, 7.67, 6.14], [12.33, 0.41, 4.57], [9.83, 12.47, 12.62], [12.42, 14.11, 0.62], [6.85, 0.58, 13.47], [10.94, 3.95, 2.7], [6.04, 6.31, 9.38], [0.04, 0.99, 12.3], [7.96, 14.15, 5.5], [5.75, 4.1, 11.84], [2.68, 6.68, 7.07], [1.65, 7.14, 3.52], [12.69, 6.87, 10.47], [2.58, 6.46, 10.75]]}}, "density": {"method": "The volume that VASP's r²SCAN+rVV10 gave after the learned potential's quench.", "known_error": "It was about 4% under the measured density in 32 chalcogenide glasses and films.", "g_per_cm3": 5.26}, "thermal_conductivity": {"method": "Calculated by the harmonic theory of Allen and Feldman, in r²SCAN+rVV10 without spin, by our plane-wave PAW DFT code. That relaxed the cell's atoms again at its volume, to 0.003 eV/Å, and found its force constants by perturbation theory, at 420 eV and Γ. They were interpolated to 4×4×4 wavevectors. The long-ranged forces of the Born charges are left out in this cell, where the filled and empty levels at that k-point, which may be a defect's, lie within 0.5 eV, and the levels there are smeared by 0.05 eV. A mode's diffusivity sums its couplings to the others by the heat flux, and we gave that sum's delta function a Gaussian's standard deviation of 0.34 meV, which is four spacings of the lower half of the modes. The modes have Bose–Einstein statistics, and the structure is frozen at every temperature. Anharmonicity, the long free paths of sound waves, any electrons' heat and a film's interfaces are left out.", "known_error": "It usually reads low, and it failed its check on changes. For about 35 chalcogenide glasses and films at room temperature, it gave a median of about 0.75 of the measured value, and 0.6 to 1.15 for eight in ten. Most bulk selenides read about 0.7, as did Ge₂Sb₂Te₅, the best-measured film, while one laboratory's films and two Te-rich glasses mostly read high. It followed the changes among bulk Ge–Ga–Se glasses, but among like tellurides it did worse than assuming none. Other temperatures are unchecked, and many such glasses soften or crystallise below 600 K.", "at_300_k_w_per_m_k": 0.169, "along_x_y_and_z_at_300_k_w_per_m_k": [0.171, 0.153, 0.184], "by_temperature_w_per_m_k": {"100 K": 0.155, "150 K": 0.163, "200 K": 0.167, "250 K": 0.168, "300 K": 0.169, "400 K": 0.17, "500 K": 0.171, "600 K": 0.171}}, "run_times": ["r²SCAN+rVV10 relaxation, perturbation theory and Allen–Feldman sums in our DFT code (100 atoms): 3,483 s on 16 vCPUs (AMD EPYC)."]}